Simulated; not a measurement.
{"material": "amorphous Al₂Ca₂O₅ on GaN", "family": "amorphous insulators on GaN and silicon carbide", "design": {"channel": "GaN", "host": "Al", "guest": "Ca", "share": 0.5, "nitrogen": 0}, "what": "one periodic stack of amorphous Al₂Ca₂O₅ and GaN(0001), with two interfaces", "formula": "Al28Ca28Ga120H18N120O79", "method": "Quenched from the melt with the learned potential PET-MAD, and partly relaxed in r²SCAN with the channel's inner planes held. The barriers use this stack's line-up, HSE06 edges for the channel, and dielectric-dependent PBE0 edges for the vibrating glass. The channel is two mirrored halves, whose backs are capped with hydrogen and face each other across a gap.", "check_against_measurements": {"summary": "Barriers for holes were compared with 18 photoemission values from three groups, mostly of simple oxides on GaN. A change of insulator within one group's values was 0.63 eV off, against 1.03 eV for predicting no change, but among the metal oxides alone it was hardly better than predicting no change. Barriers for electrons failed the same check (1.6 eV off, no better than no change), and oxynitrides, the interface's own dipole and the other properties are unchecked.", "properties": {"barrier for holes": {"bar": "missed, with an error in a change of 0.63 eV, where 0.5 was allowed and predicting no change gives 1.03", "least_change_taken_as_resolved": "0.65 eV"}}, "failed": {"barrier for electrons": "an error in a change of 1.63 eV, against a bar of 0.50 and 1.60 for predicting no change"}}, "known_limit": "Against 12 measured cases on GaN and SiC, ten of this method's conduction edges were within about 0.8 eV, as often high as low. MgO's was about 3 eV too low, and that of an oxide of Al and Ti 1.5 eV too high. So a change in the barrier for electrons between insulators was no better than predicting none.", "caveats": ["By our own rule, a cell is partly crystallised if its cations' strongest Bragg peak is over half a perfect crystal's. Glassy ones have 0.15 to 0.4 of it, and some lie between.", "The hybrid's gaps of these glasses can miss those of real films by about 2 eV either way. Silica's is 9.9 eV against a measured 8.9 (Afanas'ev and Stesmans, 2000), and MgO's barriers on GaN are 2.3 eV for holes and 0.1 for electrons, against a measured 1.2 and 2.8 (Supardan and colleagues, 2019)."], "against_photoemission": "This very pair wasn't compared. In the check's Al₂O₃ on GaN, the insulator's conduction edge over the channel's valence edge is 0.13 eV above the median of 3 series of measurements (whose values span 0.8 eV), and the barrier for holes is within 0.1 eV of the median of 2 series of measurements (whose values span 0.8 eV). In the check's Al₀.₆₄Ti₀.₃₆O₁.₆₈ on GaN, the insulator's conduction edge over the channel's valence edge is 1.55 eV above one group's measured value, and the barrier for holes is 0.66 eV above one group's measured value. This design may miss by another amount.", "quench_ps": 13.8, "partly_crystallised": false, "strongest_bragg_peak_of_the_cations": 0.163, "barriers_ev": {"electrons": 1.655, "holes": 1.54}, "r2scan_gap_at_one_k_point_ev": 2.308, "largest_force_left_ev_angstrom": 0.046, "structure_from_learned_potential": {"lattice_angstrom": [[9.567, 5.524, 0.0], [-9.567, 5.524, 0.0], [0.0, 0.0, 48.559]], "sites_fractional": [["Ga", 0.9961, 0.4949, 0.5765], ["Ga", 0.1582, 0.8327, 0.5786], ["Ga", 0.9965, 0.0003, 0.5787], ["Ga", 0.1667, 0.334, 0.5779], ["Ga", 0.3255, 0.6664, 0.5794], ["Ga", 0.3274, 0.164, 0.5762], ["Ga", 0.4939, 0.4955, 0.5764], ["Ga", 0.6616, 0.8283, 0.5793], ["Ga", 0.4961, 0.0021, 0.5776], ["Ga", 0.6644, 0.3329, 0.5759], ["Ga", 0.8293, 0.6652, 0.5775], ["Ga", 0.8313, 0.1646, 0.5765], ["N", 0.1595, 0.666, 0.5649], ["N", 0.3267, 0.9951, 0.5642], ["N", 0.1625, 0.166, 0.5641], ["N", 0.3295, 0.5021, 0.5648], ["N", 0.4961, 0.8324, 0.5663], ["N", 0.4974, 0.3307, 0.5636], ["N", 0.6632, 0.6643, 0.5644], ["N", 0.8268, 0.9955, 0.5652], ["N", 0.6656, 0.1658, 0.5639], ["N", 0.8314, 0.4999, 0.5646], ["N", 0.9923, 0.8331, 0.5645], ["N", 0.9988, 0.3307, 0.5637], ["Ga", 0.1663, 0.6672, 0.5246], ["Ga", 0.3323, 0.9988, 0.5243], ["Ga", 0.1659, 0.1664, 0.5242], ["Ga", 0.3324, 0.5004, 0.5245], ["Ga", 0.4996, 0.8328, 0.5252], ["Ga", 0.4997, 0.333, 0.5237], ["Ga", 0.6666, 0.6668, 0.5244], ["Ga", 0.8325, 0.9988, 0.5247], ["Ga", 0.6666, 0.166, 0.5239], ["Ga", 0.8334, 0.5004, 0.524], ["Ga", 0.9992, 0.8336, 0.5245], ["Ga", 0.0002, 0.3329, 0.5239], ["N", 0.0, 0.5, 0.5111], ["N", 0.1667, 0.8333, 0.5111], ["N", 0.0, 0.0, 0.5111], ["N", 0.1667, 0.3333, 0.5111], ["N", 0.3333, 0.6667, 0.5111], ["N", 0.3333, 0.1667, 0.5111], ["N", 0.5, 0.5, 0.5111], ["N", 0.6667, 0.8333, 0.5111], ["N", 0.5, 0.0, 0.5111], ["N", 0.6667, 0.3333, 0.5111], ["N", 0.8333, 0.6667, 0.5111], ["N", 0.8333, 0.1667, 0.5111], ["Ga", 0.0, 0.5, 0.4708], ["Ga", 0.1667, 0.8333, 0.4708], ["Ga", 0.0, 0.0, 0.4708], ["Ga", 0.1667, 0.3333, 0.4708], ["Ga", 0.3333, 0.6667, 0.4708], ["Ga", 0.3333, 0.1667, 0.4708], ["Ga", 0.5, 0.5, 0.4708], ["Ga", 0.6667, 0.8333, 0.4708], ["Ga", 0.5, 0.0, 0.4708], ["Ga", 0.6667, 0.3333, 0.4708], ["Ga", 0.8333, 0.6667, 0.4708], ["Ga", 0.8333, 0.1667, 0.4708], ["N", 0.1667, 0.6667, 0.4577], ["N", 0.3333, 1.0, 0.4577], ["N", 0.1667, 0.1667, 0.4577], ["N", 0.3333, 0.5, 0.4577], ["N", 0.5, 0.8333, 0.4577], ["N", 0.5, 0.3333, 0.4577], ["N", 0.6667, 0.6667, 0.4577], ["N", 0.8333, 1.0, 0.4577], ["N", 0.6667, 0.1667, 0.4577], ["N", 0.8333, 0.5, 0.4577], ["N", 0.0, 0.8333, 0.4577], ["N", 1.0, 0.3333, 0.4577], ["Ga", 0.1667, 0.6667, 0.4174], ["Ga", 0.3333, 1.0, 0.4174], ["Ga", 0.1667, 0.1667, 0.4174], ["Ga", 0.3333, 0.5, 0.4174], ["Ga", 0.5, 0.8333, 0.4174], ["Ga", 0.5, 0.3333, 0.4174], ["Ga", 0.6667, 0.6667, 0.4174], ["Ga", 0.8333, 1.0, 0.4174], ["Ga", 0.6667, 0.1667, 0.4174], ["Ga", 0.8333, 0.5, 0.4174], ["Ga", 0.0, 0.8333, 0.4174], ["Ga", 1.0, 0.3333, 0.4174], ["N", 0.0, 0.5, 0.4042], ["N", 0.1667, 0.8333, 0.4042], ["N", 0.0, 0.0, 0.4042], ["N", 0.1667, 0.3333, 0.4042], ["N", 0.3333, 0.6667, 0.4042], ["N", 0.3333, 0.1667, 0.4042], ["N", 0.5, 0.5, 0.4042], ["N", 0.6667, 0.8333, 0.4042], ["N", 0.5, 0.0, 0.4042], ["N", 0.6667, 0.3333, 0.4042], ["N", 0.8333, 0.6667, 0.4042], ["N", 0.8333, 0.1667, 0.4042], ["Ga", 0.0, 0.5, 0.3639], ["Ga", 0.1667, 0.8333, 0.3639], ["Ga", 0.0, 0.0, 0.3639], ["Ga", 0.1667, 0.3333, 0.3639], ["Ga", 0.3333, 0.6667, 0.3639], ["Ga", 0.3333, 0.1667, 0.3639], ["Ga", 0.5, 0.5, 0.3639], ["Ga", 0.6667, 0.8333, 0.3639], ["Ga", 0.5, 0.0, 0.3639], ["Ga", 0.6667, 0.3333, 0.3639], ["Ga", 0.8333, 0.6667, 0.3639], ["Ga", 0.8333, 0.1667, 0.3639], ["N", 0.1667, 0.6667, 0.3507], ["N", 0.3333, 1.0, 0.3507], ["N", 0.1667, 0.1667, 0.3507], ["N", 0.3333, 0.5, 0.3507], ["N", 0.5, 0.8333, 0.3507], ["N", 0.5, 0.3333, 0.3507], ["N", 0.6667, 0.6667, 0.3507], ["N", 0.8333, 1.0, 0.3507], ["N", 0.6667, 0.1667, 0.3507], ["N", 0.8333, 0.5, 0.3507], ["N", 0.0, 0.8333, 0.3507], ["N", 1.0, 0.3333, 0.3507], ["H", 0.3333, 1.0, 0.3297], ["H", 0.1667, 0.1667, 0.3297], ["H", 0.3333, 0.5, 0.3297], ["H", 0.5, 0.8333, 0.3297], ["H", 0.6667, 0.6667, 0.3297], ["H", 0.6667, 0.1667, 0.3297], ["H", 0.8333, 0.5, 0.3297], ["H", 0.0, 0.8333, 0.3297], ["H", 1.0, 0.3333, 0.3297], ["Ga", 0.0068, 0.5072, 0.0001], ["Ga", 0.1756, 0.84, 0.0033], ["Ga", 0.0072, 0.0038, 0.0042], ["Ga", 0.1703, 0.336, 0.9979], ["Ga", 0.3404, 0.6688, 0.9974], ["Ga", 0.3434, 0.1739, 0.0012], ["Ga", 0.5057, 0.503, 0.9978], ["Ga", 0.6742, 0.8356, 0.0023], ["Ga", 0.5055, 0.9993, 0.9987], ["Ga", 0.6745, 0.3368, 0.9982], ["Ga", 0.8372, 0.6695, 0.0003], ["Ga", 0.8376, 0.1679, 0.9994], ["N", 0.1761, 0.6715, 0.013], ["N", 0.3433, 0.0052, 0.0137], ["N", 0.1745, 0.1729, 0.0139], ["N", 0.338, 0.5027, 0.0119], ["N", 0.5051, 0.8345, 0.0131], ["N", 0.5091, 0.3388, 0.0129], ["N", 0.6715, 0.6679, 0.0132], ["N", 0.8392, 0.0036, 0.0145], ["N", 0.6703, 0.1672, 0.0121], ["N", 0.8383, 0.5031, 0.0131], ["N", 0.0045, 0.8341, 0.0147], ["N", 0.0031, 0.3375, 0.0123], ["Ga", 0.1683, 0.6664, 0.0534], ["Ga", 0.3357, 0.0014, 0.0538], ["Ga", 0.1687, 0.169, 0.0538], ["Ga", 0.3342, 0.5006, 0.0523], ["Ga", 0.4996, 0.8332, 0.0532], ["Ga", 0.502, 0.3349, 0.053], ["Ga", 0.6668, 0.6659, 0.0534], ["Ga", 0.8335, 0.0009, 0.0543], ["Ga", 0.667, 0.167, 0.0527], ["Ga", 0.8336, 0.4998, 0.0532], ["Ga", 0.9998, 0.8324, 0.0544], ["Ga", 0.0006, 0.3337, 0.0528], ["N", 0.0, 0.5, 0.0667], ["N", 0.1667, 0.8333, 0.0667], ["N", 0.0, 0.0, 0.0667], ["N", 0.1667, 0.3333, 0.0667], ["N", 0.3333, 0.6667, 0.0667], ["N", 0.3333, 0.1667, 0.0667], ["N", 0.5, 0.5, 0.0667], ["N", 0.6667, 0.8333, 0.0667], ["N", 0.5, 0.0, 0.0667], ["N", 0.6667, 0.3333, 0.0667], ["N", 0.8333, 0.6667, 0.0667], ["N", 0.8333, 0.1667, 0.0667], ["Ga", 0.0, 0.5, 0.107], ["Ga", 0.1667, 0.8333, 0.107], ["Ga", 0.0, 0.0, 0.107], ["Ga", 0.1667, 0.3333, 0.107], ["Ga", 0.3333, 0.6667, 0.107], ["Ga", 0.3333, 0.1667, 0.107], ["Ga", 0.5, 0.5, 0.107], ["Ga", 0.6667, 0.8333, 0.107], ["Ga", 0.5, 0.0, 0.107], ["Ga", 0.6667, 0.3333, 0.107], ["Ga", 0.8333, 0.6667, 0.107], ["Ga", 0.8333, 0.1667, 0.107], ["N", 0.1667, 0.6667, 0.1202], ["N", 0.3333, 1.0, 0.1202], ["N", 0.1667, 0.1667, 0.1202], ["N", 0.3333, 0.5, 0.1202], ["N", 0.5, 0.8333, 0.1202], ["N", 0.5, 0.3333, 0.1202], ["N", 0.6667, 0.6667, 0.1202], ["N", 0.8333, 1.0, 0.1202], ["N", 0.6667, 0.1667, 0.1202], ["N", 0.8333, 0.5, 0.1202], ["N", 0.0, 0.8333, 0.1202], ["N", 1.0, 0.3333, 0.1202], ["Ga", 0.1667, 0.6667, 0.1605], ["Ga", 0.3333, 1.0, 0.1605], ["Ga", 0.1667, 0.1667, 0.1605], ["Ga", 0.3333, 0.5, 0.1605], ["Ga", 0.5, 0.8333, 0.1605], ["Ga", 0.5, 0.3333, 0.1605], ["Ga", 0.6667, 0.6667, 0.1605], ["Ga", 0.8333, 1.0, 0.1605], ["Ga", 0.6667, 0.1667, 0.1605], ["Ga", 0.8333, 0.5, 0.1605], ["Ga", 0.0, 0.8333, 0.1605], ["Ga", 1.0, 0.3333, 0.1605], ["N", 0.0, 0.5, 0.1736], ["N", 0.1667, 0.8333, 0.1736], ["N", 0.0, 0.0, 0.1736], ["N", 0.1667, 0.3333, 0.1736], ["N", 0.3333, 0.6667, 0.1736], ["N", 0.3333, 0.1667, 0.1736], ["N", 0.5, 0.5, 0.1736], ["N", 0.6667, 0.8333, 0.1736], ["N", 0.5, 0.0, 0.1736], ["N", 0.6667, 0.3333, 0.1736], ["N", 0.8333, 0.6667, 0.1736], ["N", 0.8333, 0.1667, 0.1736], ["Ga", 0.0, 0.5, 0.2139], ["Ga", 0.1667, 0.8333, 0.2139], ["Ga", 0.0, 0.0, 0.2139], ["Ga", 0.1667, 0.3333, 0.2139], ["Ga", 0.3333, 0.6667, 0.2139], ["Ga", 0.3333, 0.1667, 0.2139], ["Ga", 0.5, 0.5, 0.2139], ["Ga", 0.6667, 0.8333, 0.2139], ["Ga", 0.5, 0.0, 0.2139], ["Ga", 0.6667, 0.3333, 0.2139], ["Ga", 0.8333, 0.6667, 0.2139], ["Ga", 0.8333, 0.1667, 0.2139], ["N", 0.1667, 0.6667, 0.2271], ["N", 0.3333, 1.0, 0.2271], ["N", 0.1667, 0.1667, 0.2271], ["N", 0.3333, 0.5, 0.2271], ["N", 0.5, 0.8333, 0.2271], ["N", 0.5, 0.3333, 0.2271], ["N", 0.6667, 0.6667, 0.2271], ["N", 0.8333, 1.0, 0.2271], ["N", 0.6667, 0.1667, 0.2271], ["N", 0.8333, 0.5, 0.2271], ["N", 0.0, 0.8333, 0.2271], ["N", 1.0, 0.3333, 0.2271], ["H", 0.3333, 1.0, 0.2481], ["H", 0.1667, 0.1667, 0.2481], ["H", 0.3333, 0.5, 0.2481], ["H", 0.5, 0.8333, 0.2481], ["H", 0.6667, 0.6667, 0.2481], ["H", 0.6667, 0.1667, 0.2481], ["H", 0.8333, 0.5, 0.2481], ["H", 0.0, 0.8333, 0.2481], ["H", 1.0, 0.3333, 0.2481], ["O", 0.8341, 0.1951, 0.714], ["O", 0.1366, 0.2538, 0.7175], ["O", 0.0445, 0.7569, 0.8629], ["O", 0.5933, 0.316, 0.8552], ["Al", 0.5371, 0.9292, 0.8206], ["Al", 0.8659, 0.3375, 0.8788], ["Al", 0.3133, 0.1233, 0.8947], ["O", 0.2392, 0.1106, 0.8616], ["Ca", 0.9198, 0.0541, 0.7121], ["Ca", 0.4757, 0.8688, 0.6433], ["Al", 0.901, 0.7559, 0.6956], ["Ca", 0.5346, 0.6418, 0.7072], ["Al", 0.9625, 0.6196, 0.7277], ["Al", 0.5604, 0.1598, 0.871], ["Al", 0.8928, 0.5239, 0.7853], ["O", 0.5879, 0.6346, 0.7808], ["O", 0.0177, 0.3378, 0.8906], ["Ca", 0.0505, 0.0151, 0.8275], ["O", 0.745, 0.4957, 0.8046], ["Ca", 0.0961, 0.263, 0.7627], ["Al", 0.1987, 0.7729, 0.7949], ["O", 0.6043, 0.6093, 0.6634], ["O", 0.6562, 0.7991, 0.6176], ["Al", 0.1396, 0.567, 0.636], ["Al", 0.1838, 0.4586, 0.8773], ["Ca", 0.6319, 0.4068, 0.6844], ["Ca", 0.6748, 0.2532, 0.8139], ["O", 0.2868, 0.2198, 0.7572], ["O", 0.5216, 0.5045, 0.9606], ["O", 0.3726, 0.6995, 0.9598], ["Ca", 0.2182, 0.9601, 0.7473], ["O", 0.824, 0.8774, 0.8055], ["O", 0.5255, 0.051, 0.8417], ["Al", 0.977, 0.7215, 0.6367], ["O", 0.8853, 0.4966, 0.8919], ["O", 0.3558, 0.6692, 0.7198], ["Ca", 0.5391, 0.1638, 0.9359], ["O", 0.1622, 0.3375, 0.9607], ["O", 0.7088, 0.1888, 0.891], ["O", 0.8694, 0.9806, 0.9165], ["Ca", 0.3459, 0.4288, 0.6491], ["Al", 0.169, 0.0177, 0.953], ["Ca", 0.3779, 0.5936, 0.8034], ["O", 0.0568, 0.7985, 0.7155], ["Ca", 0.7969, 0.7789, 0.7611], ["Al", 0.8222, 0.3184, 0.6293], ["O", 0.5259, 0.1964, 0.7757], ["Al", 0.8595, 0.9994, 0.951], ["O", 0.3422, 0.9286, 0.6711], ["O", 0.8935, 0.6304, 0.7589], ["O", 0.3311, 0.1556, 0.9632], ["O", 0.665, 0.9888, 0.671], ["O", 0.183, 0.9235, 0.8022], ["Al", 0.7291, 0.8029, 0.8361], ["O", 0.2053, 0.6328, 0.8874], ["O", 0.9798, 0.4663, 0.6152], ["O", 0.4496, 0.2835, 0.9067], ["O", 0.1787, 0.0379, 0.9179], ["O", 0.8579, 0.6752, 0.9619], ["Ca", 0.0361, 0.3614, 0.6931], ["Ca", 0.1812, 0.0159, 0.6448], ["Al", 0.4969, 0.1837, 0.6268], ["O", 0.6933, 0.8579, 0.9636], ["Ca", 0.3023, 0.8147, 0.9264], ["O", 0.0692, 0.5454, 0.7245], ["O", 0.5013, 0.0341, 0.615], ["O", 0.6412, 0.6162, 0.8387], ["O", 0.2951, 0.6709, 0.6166], ["O", 0.1631, 0.8558, 0.9642], ["O", 0.9526, 0.8252, 0.662], ["O", 0.1157, 0.8364, 0.615], ["O", 0.1615, 0.3307, 0.6161], ["O", 0.7948, 0.2994, 0.6643], ["Al", 0.7143, 0.1497, 0.6868], ["O", 0.8311, 0.5746, 0.7022], ["O", 0.9976, 0.0296, 0.6162], ["Al", 0.5378, 0.8367, 0.949], ["O", 0.204, 0.5134, 0.6635], ["O", 0.502, 0.4967, 0.6137], ["O", 0.3422, 0.1694, 0.6135], ["O", 0.2119, 0.4979, 0.7722], ["O", 0.3327, 0.4663, 0.8925], ["Al", 0.8387, 0.0356, 0.7922], ["Ca", 0.0392, 0.3982, 0.8146], ["Ca", 0.215, 0.7184, 0.6909], ["O", 0.9945, 0.1521, 0.664], ["Ca", 0.685, 0.5024, 0.9374], ["O", 0.0489, 0.6142, 0.8046], ["O", 0.8138, 0.6534, 0.6173], ["O", 0.0265, 0.5456, 0.9621], ["Ca", 0.8102, 0.9258, 0.6526], ["O", 0.8504, 0.1472, 0.9618], ["Ca", 0.7, 0.1839, 0.7507], ["Al", 0.4195, 0.2628, 0.7805], ["O", 0.5882, 0.834, 0.8428], ["O", 0.8827, 0.0296, 0.7578], ["Ca", 0.8166, 0.5432, 0.8488], ["Ca", 0.2716, 0.924, 0.8466], ["Ca", 0.3391, 0.3703, 0.9351], ["O", 0.8543, 0.185, 0.6155], ["Al", 0.0162, 0.6919, 0.9522], ["O", 0.4654, 0.2126, 0.6606], ["Al", 0.0102, 0.1865, 0.629], ["Ca", 0.7345, 0.9901, 0.8865], ["Ca", 0.9871, 0.8931, 0.8942], ["O", 0.6756, 0.031, 0.7971], ["O", 0.2325, 0.7685, 0.7596], ["O", 0.4087, 0.0323, 0.8916], ["Ca", 0.4163, 0.3646, 0.858], ["O", 0.6701, 0.3161, 0.6148], ["O", 0.7942, 0.8122, 0.7111], ["O", 0.505, 0.9763, 0.9599], ["O", 0.9975, 0.1704, 0.8062], ["O", 0.8667, 0.3579, 0.8434], ["Al", 0.4176, 0.089, 0.6881], ["O", 0.687, 0.3367, 0.9605], ["O", 0.3588, 0.8042, 0.8126], ["Ca", 0.4395, 0.6903, 0.878], ["O", 0.4414, 0.4046, 0.7055], ["O", 0.5284, 0.8394, 0.9126], ["O", 0.2912, 0.1018, 0.708], ["Al", 0.2974, 0.2582, 0.7197], ["O", 0.2398, 0.4802, 0.8424], ["O", 0.0641, 0.7394, 0.9183], ["O", 0.5786, 0.1591, 0.7053], ["O", 0.4429, 0.3778, 0.807], ["O", 0.057, 0.6439, 0.6546], ["O", 0.0099, 0.9998, 0.9655], ["Al", 0.6468, 0.6379, 0.6287], ["Al", 0.2281, 0.6152, 0.7456], ["Al", 0.0519, 0.6486, 0.8881], ["O", 0.8595, 0.3524, 0.7797], ["Ca", 0.9943, 0.349, 0.94], ["Al", 0.6109, 0.5344, 0.8053], ["O", 0.8577, 0.9037, 0.86]]}, "structure_after_r2scan": {"lattice_angstrom": [[9.567, 5.524, 0.0], [-9.567, 5.524, 0.0], [0.0, 0.0, 48.559]], "sites_fractional": [["Ga", 0.9963, 0.495, 0.5768], ["Ga", 0.1583, 0.8339, 0.579], ["Ga", 0.9965, 0.0003, 0.5786], ["Ga", 0.1668, 0.334, 0.5777], ["Ga", 0.3254, 0.6662, 0.5796], ["Ga", 0.3277, 0.1642, 0.5764], ["Ga", 0.4944, 0.4957, 0.5762], ["Ga", 0.6618, 0.8281, 0.5793], ["Ga", 0.4959, 0.0016, 0.5779], ["Ga", 0.6642, 0.3327, 0.5762], ["Ga", 0.8293, 0.6653, 0.5779], ["Ga", 0.8313, 0.1647, 0.5767], ["N", 0.1596, 0.6665, 0.5652], ["N", 0.3269, 0.9953, 0.5644], ["N", 0.1628, 0.1659, 0.5641], ["N", 0.3298, 0.5023, 0.5647], ["N", 0.4961, 0.8322, 0.5664], ["N", 0.4977, 0.3306, 0.5636], ["N", 0.6638, 0.6646, 0.5644], ["N", 0.8268, 0.9958, 0.5652], ["N", 0.6655, 0.1659, 0.5641], ["N", 0.8313, 0.4998, 0.5648], ["N", 0.9922, 0.833, 0.5646], ["N", 0.9986, 0.331, 0.5638], ["Ga", 0.1662, 0.6673, 0.5248], ["Ga", 0.3322, 0.9989, 0.5245], ["Ga", 0.1659, 0.1665, 0.5243], ["Ga", 0.3324, 0.5006, 0.5245], ["Ga", 0.4996, 0.833, 0.5253], ["Ga", 0.4997, 0.3329, 0.5238], ["Ga", 0.6669, 0.667, 0.5244], ["Ga", 0.8325, 0.999, 0.5248], ["Ga", 0.6665, 0.1662, 0.5241], ["Ga", 0.8333, 0.5005, 0.5243], ["Ga", 0.9992, 0.8336, 0.5246], ["Ga", 0.0003, 0.333, 0.524], ["N", 0.0, 0.5, 0.5111], ["N", 0.1667, 0.8333, 0.5111], ["N", 0.0, 0.0, 0.5111], ["N", 0.1667, 0.3333, 0.5111], ["N", 0.3333, 0.6667, 0.5111], ["N", 0.3333, 0.1667, 0.5111], ["N", 0.5, 0.5, 0.5111], ["N", 0.6667, 0.8333, 0.5111], ["N", 0.5, 0.0, 0.5111], ["N", 0.6667, 0.3333, 0.5111], ["N", 0.8333, 0.6667, 0.5111], ["N", 0.8333, 0.1667, 0.5111], ["Ga", 0.0, 0.5, 0.4708], ["Ga", 0.1667, 0.8333, 0.4708], ["Ga", 0.0, 0.0, 0.4708], ["Ga", 0.1667, 0.3333, 0.4708], ["Ga", 0.3333, 0.6667, 0.4708], ["Ga", 0.3333, 0.1667, 0.4708], ["Ga", 0.5, 0.5, 0.4708], ["Ga", 0.6667, 0.8333, 0.4708], ["Ga", 0.5, 0.0, 0.4708], ["Ga", 0.6667, 0.3333, 0.4708], ["Ga", 0.8333, 0.6667, 0.4708], ["Ga", 0.8333, 0.1667, 0.4708], ["N", 0.1667, 0.6667, 0.4577], ["N", 0.3333, 1.0, 0.4577], ["N", 0.1667, 0.1667, 0.4577], ["N", 0.3333, 0.5, 0.4577], ["N", 0.5, 0.8333, 0.4577], ["N", 0.5, 0.3333, 0.4577], ["N", 0.6667, 0.6667, 0.4577], ["N", 0.8333, 1.0, 0.4577], ["N", 0.6667, 0.1667, 0.4577], ["N", 0.8333, 0.5, 0.4577], ["N", 0.0, 0.8333, 0.4577], ["N", 1.0, 0.3333, 0.4577], ["Ga", 0.1667, 0.6667, 0.4174], ["Ga", 0.3333, 1.0, 0.4174], ["Ga", 0.1667, 0.1667, 0.4174], ["Ga", 0.3333, 0.5, 0.4174], ["Ga", 0.5, 0.8333, 0.4174], ["Ga", 0.5, 0.3333, 0.4174], ["Ga", 0.6667, 0.6667, 0.4174], ["Ga", 0.8333, 1.0, 0.4174], ["Ga", 0.6667, 0.1667, 0.4174], ["Ga", 0.8333, 0.5, 0.4174], ["Ga", 0.0, 0.8333, 0.4174], ["Ga", 1.0, 0.3333, 0.4174], ["N", 0.0, 0.5, 0.4042], ["N", 0.1667, 0.8333, 0.4042], ["N", 0.0, 0.0, 0.4042], ["N", 0.1667, 0.3333, 0.4042], ["N", 0.3333, 0.6667, 0.4042], ["N", 0.3333, 0.1667, 0.4042], ["N", 0.5, 0.5, 0.4042], ["N", 0.6667, 0.8333, 0.4042], ["N", 0.5, 0.0, 0.4042], ["N", 0.6667, 0.3333, 0.4042], ["N", 0.8333, 0.6667, 0.4042], ["N", 0.8333, 0.1667, 0.4042], ["Ga", 0.0, 0.5, 0.3639], ["Ga", 0.1667, 0.8333, 0.3639], ["Ga", 0.0, 0.0, 0.3639], ["Ga", 0.1667, 0.3333, 0.3639], ["Ga", 0.3333, 0.6667, 0.3639], ["Ga", 0.3333, 0.1667, 0.3639], ["Ga", 0.5, 0.5, 0.3639], ["Ga", 0.6667, 0.8333, 0.3639], ["Ga", 0.5, 0.0, 0.3639], ["Ga", 0.6667, 0.3333, 0.3639], ["Ga", 0.8333, 0.6667, 0.3639], ["Ga", 0.8333, 0.1667, 0.3639], ["N", 0.1667, 0.6667, 0.3507], ["N", 0.3333, 1.0, 0.3507], ["N", 0.1667, 0.1667, 0.3507], ["N", 0.3333, 0.5, 0.3507], ["N", 0.5, 0.8333, 0.3507], ["N", 0.5, 0.3333, 0.3507], ["N", 0.6667, 0.6667, 0.3507], ["N", 0.8333, 1.0, 0.3507], ["N", 0.6667, 0.1667, 0.3507], ["N", 0.8333, 0.5, 0.3507], ["N", 0.0, 0.8333, 0.3507], ["N", 1.0, 0.3333, 0.3507], ["H", 0.3333, 1.0, 0.3297], ["H", 0.1667, 0.1667, 0.3297], ["H", 0.3333, 0.5, 0.3297], ["H", 0.5, 0.8333, 0.3297], ["H", 0.6667, 0.6667, 0.3297], ["H", 0.6667, 0.1667, 0.3297], ["H", 0.8333, 0.5, 0.3297], ["H", 0.0, 0.8333, 0.3297], ["H", 1.0, 0.3333, 0.3297], ["Ga", 0.0048, 0.5054, 0.0003], ["Ga", 0.1739, 0.8385, 0.0032], ["Ga", 0.005, 0.0024, 0.0042], ["Ga", 0.1688, 0.3353, 0.9979], ["Ga", 0.3385, 0.6676, 0.9975], ["Ga", 0.3406, 0.1721, 0.0011], ["Ga", 0.5041, 0.5015, 0.9976], ["Ga", 0.6718, 0.8343, 0.0024], ["Ga", 0.5039, 0.9983, 0.9986], ["Ga", 0.6726, 0.3355, 0.9981], ["Ga", 0.8357, 0.6682, 0.0005], ["Ga", 0.8362, 0.1665, 0.9994], ["N", 0.1744, 0.6704, 0.013], ["N", 0.3417, 0.0039, 0.0135], ["N", 0.1725, 0.1717, 0.0138], ["N", 0.337, 0.5019, 0.0119], ["N", 0.5035, 0.8337, 0.0132], ["N", 0.5069, 0.3371, 0.0128], ["N", 0.6698, 0.6669, 0.0131], ["N", 0.8373, 0.0021, 0.0145], ["N", 0.6691, 0.1662, 0.0121], ["N", 0.8365, 0.5017, 0.0132], ["N", 0.0033, 0.8333, 0.0147], ["N", 0.0016, 0.3361, 0.0124], ["Ga", 0.1682, 0.6664, 0.0534], ["Ga", 0.3355, 0.0013, 0.0537], ["Ga", 0.1684, 0.169, 0.0537], ["Ga", 0.3341, 0.5004, 0.0522], ["Ga", 0.4994, 0.8332, 0.0532], ["Ga", 0.5017, 0.3347, 0.0529], ["Ga", 0.6664, 0.6657, 0.0534], ["Ga", 0.8333, 0.0007, 0.0542], ["Ga", 0.6667, 0.1667, 0.0526], ["Ga", 0.8333, 0.4996, 0.0532], ["Ga", 0.9996, 0.8324, 0.0544], ["Ga", 0.0005, 0.3336, 0.0528], ["N", 0.0, 0.5, 0.0667], ["N", 0.1667, 0.8333, 0.0667], ["N", 0.0, 0.0, 0.0667], ["N", 0.1667, 0.3333, 0.0667], ["N", 0.3333, 0.6667, 0.0667], ["N", 0.3333, 0.1667, 0.0667], ["N", 0.5, 0.5, 0.0667], ["N", 0.6667, 0.8333, 0.0667], ["N", 0.5, 0.0, 0.0667], ["N", 0.6667, 0.3333, 0.0667], ["N", 0.8333, 0.6667, 0.0667], ["N", 0.8333, 0.1667, 0.0667], ["Ga", 0.0, 0.5, 0.107], ["Ga", 0.1667, 0.8333, 0.107], ["Ga", 0.0, 0.0, 0.107], ["Ga", 0.1667, 0.3333, 0.107], ["Ga", 0.3333, 0.6667, 0.107], ["Ga", 0.3333, 0.1667, 0.107], ["Ga", 0.5, 0.5, 0.107], ["Ga", 0.6667, 0.8333, 0.107], ["Ga", 0.5, 0.0, 0.107], ["Ga", 0.6667, 0.3333, 0.107], ["Ga", 0.8333, 0.6667, 0.107], ["Ga", 0.8333, 0.1667, 0.107], ["N", 0.1667, 0.6667, 0.1202], ["N", 0.3333, 1.0, 0.1202], ["N", 0.1667, 0.1667, 0.1202], ["N", 0.3333, 0.5, 0.1202], ["N", 0.5, 0.8333, 0.1202], ["N", 0.5, 0.3333, 0.1202], ["N", 0.6667, 0.6667, 0.1202], ["N", 0.8333, 1.0, 0.1202], ["N", 0.6667, 0.1667, 0.1202], ["N", 0.8333, 0.5, 0.1202], ["N", 0.0, 0.8333, 0.1202], ["N", 1.0, 0.3333, 0.1202], ["Ga", 0.1667, 0.6667, 0.1605], ["Ga", 0.3333, 1.0, 0.1605], ["Ga", 0.1667, 0.1667, 0.1605], ["Ga", 0.3333, 0.5, 0.1605], ["Ga", 0.5, 0.8333, 0.1605], ["Ga", 0.5, 0.3333, 0.1605], ["Ga", 0.6667, 0.6667, 0.1605], ["Ga", 0.8333, 1.0, 0.1605], ["Ga", 0.6667, 0.1667, 0.1605], ["Ga", 0.8333, 0.5, 0.1605], ["Ga", 0.0, 0.8333, 0.1605], ["Ga", 1.0, 0.3333, 0.1605], ["N", 0.0, 0.5, 0.1736], ["N", 0.1667, 0.8333, 0.1736], ["N", 0.0, 0.0, 0.1736], ["N", 0.1667, 0.3333, 0.1736], ["N", 0.3333, 0.6667, 0.1736], ["N", 0.3333, 0.1667, 0.1736], ["N", 0.5, 0.5, 0.1736], ["N", 0.6667, 0.8333, 0.1736], ["N", 0.5, 0.0, 0.1736], ["N", 0.6667, 0.3333, 0.1736], ["N", 0.8333, 0.6667, 0.1736], ["N", 0.8333, 0.1667, 0.1736], ["Ga", 0.0, 0.5, 0.2139], ["Ga", 0.1667, 0.8333, 0.2139], ["Ga", 0.0, 0.0, 0.2139], ["Ga", 0.1667, 0.3333, 0.2139], ["Ga", 0.3333, 0.6667, 0.2139], ["Ga", 0.3333, 0.1667, 0.2139], ["Ga", 0.5, 0.5, 0.2139], ["Ga", 0.6667, 0.8333, 0.2139], ["Ga", 0.5, 0.0, 0.2139], ["Ga", 0.6667, 0.3333, 0.2139], ["Ga", 0.8333, 0.6667, 0.2139], ["Ga", 0.8333, 0.1667, 0.2139], ["N", 0.1667, 0.6667, 0.2271], ["N", 0.3333, 1.0, 0.2271], ["N", 0.1667, 0.1667, 0.2271], ["N", 0.3333, 0.5, 0.2271], ["N", 0.5, 0.8333, 0.2271], ["N", 0.5, 0.3333, 0.2271], ["N", 0.6667, 0.6667, 0.2271], ["N", 0.8333, 1.0, 0.2271], ["N", 0.6667, 0.1667, 0.2271], ["N", 0.8333, 0.5, 0.2271], ["N", 0.0, 0.8333, 0.2271], ["N", 1.0, 0.3333, 0.2271], ["H", 0.3333, 1.0, 0.2481], ["H", 0.1667, 0.1667, 0.2481], ["H", 0.3333, 0.5, 0.2481], ["H", 0.5, 0.8333, 0.2481], ["H", 0.6667, 0.6667, 0.2481], ["H", 0.6667, 0.1667, 0.2481], ["H", 0.8333, 0.5, 0.2481], ["H", 0.0, 0.8333, 0.2481], ["H", 1.0, 0.3333, 0.2481], ["O", 0.8334, 0.1915, 0.7142], ["O", 0.1321, 0.2435, 0.7181], ["O", 0.0341, 0.7478, 0.8627], ["O", 0.5836, 0.3042, 0.8552], ["Al", 0.5272, 0.9181, 0.8202], ["Al", 0.8582, 0.3292, 0.8787], ["Al", 0.3035, 0.1149, 0.8943], ["O", 0.2291, 0.0998, 0.8613], ["Ca", 0.9126, 0.0458, 0.7125], ["Ca", 0.4764, 0.8664, 0.644], ["Al", 0.8963, 0.752, 0.6958], ["Ca", 0.5281, 0.6327, 0.7082], ["Al", 0.9553, 0.6118, 0.7273], ["Al", 0.5526, 0.1491, 0.8709], ["Al", 0.883, 0.5115, 0.7848], ["O", 0.5805, 0.6241, 0.781], ["O", 0.0111, 0.3315, 0.8906], ["Ca", 0.0419, 0.0032, 0.8272], ["O", 0.7359, 0.4825, 0.8045], ["Ca", 0.0882, 0.2532, 0.7629], ["Al", 0.1887, 0.7622, 0.7947], ["O", 0.5951, 0.6067, 0.6633], ["O", 0.6551, 0.7981, 0.6175], ["Al", 0.1378, 0.5691, 0.6363], ["Al", 0.1765, 0.4523, 0.8771], ["Ca", 0.6254, 0.3987, 0.6858], ["Ca", 0.6676, 0.2418, 0.8138], ["O", 0.2768, 0.2054, 0.7579], ["O", 0.519, 0.5007, 0.9604], ["O", 0.3686, 0.698, 0.9599], ["Ca", 0.2109, 0.952, 0.7477], ["O", 0.8168, 0.868, 0.8055], ["O", 0.5169, 0.0383, 0.842], ["Al", 0.9774, 0.7257, 0.637], ["O", 0.876, 0.4878, 0.8919], ["O", 0.3493, 0.6587, 0.7206], ["Ca", 0.5274, 0.1617, 0.9361], ["O", 0.1593, 0.3366, 0.9608], ["O", 0.7023, 0.1795, 0.8905], ["O", 0.8614, 0.9711, 0.9165], ["Ca", 0.3448, 0.4365, 0.6479], ["Al", 0.1627, 0.0125, 0.9528], ["Ca", 0.3719, 0.5859, 0.8033], ["O", 0.0494, 0.7927, 0.7162], ["Ca", 0.7889, 0.7692, 0.7611], ["Al", 0.8215, 0.3186, 0.6297], ["O", 0.5174, 0.1845, 0.776], ["Al", 0.8549, 0.9954, 0.9509], ["O", 0.3467, 0.9217, 0.6725], ["O", 0.8809, 0.6161, 0.7583], ["O", 0.3244, 0.1505, 0.9632], ["O", 0.6679, 0.9896, 0.671], ["O", 0.1734, 0.9128, 0.8022], ["Al", 0.7189, 0.7907, 0.8356], ["O", 0.1964, 0.6257, 0.8871], ["O", 0.9792, 0.4662, 0.6155], ["O", 0.437, 0.2765, 0.9063], ["O", 0.17, 0.0277, 0.9176], ["O", 0.8545, 0.6713, 0.9622], ["Ca", 0.0371, 0.3555, 0.6935], ["Ca", 0.1782, 0.0225, 0.6453], ["Al", 0.4953, 0.1805, 0.6271], ["O", 0.6883, 0.8566, 0.9637], ["Ca", 0.2969, 0.8102, 0.9256], ["O", 0.063, 0.5383, 0.7244], ["O", 0.4992, 0.0309, 0.6154], ["O", 0.6336, 0.6044, 0.8386], ["O", 0.2949, 0.668, 0.6169], ["O", 0.1583, 0.8517, 0.9641], ["O", 0.9504, 0.8268, 0.6625], ["O", 0.1156, 0.8407, 0.6154], ["O", 0.162, 0.3314, 0.6158], ["O", 0.796, 0.2989, 0.6646], ["Al", 0.7152, 0.1495, 0.6869], ["O", 0.8276, 0.5703, 0.7012], ["O", 0.997, 0.0308, 0.616], ["Al", 0.5329, 0.8351, 0.9488], ["O", 0.2005, 0.5132, 0.6637], ["O", 0.5028, 0.4968, 0.6134], ["O", 0.342, 0.1691, 0.6137], ["O", 0.2035, 0.4887, 0.7725], ["O", 0.3259, 0.4622, 0.8923], ["Al", 0.8306, 0.0264, 0.7923], ["Ca", 0.0321, 0.3896, 0.8144], ["Ca", 0.212, 0.7134, 0.6916], ["O", 0.9989, 0.1529, 0.6637], ["Ca", 0.6844, 0.5024, 0.9369], ["O", 0.0385, 0.604, 0.8043], ["O", 0.8135, 0.655, 0.6177], ["O", 0.022, 0.5411, 0.9623], ["Ca", 0.8113, 0.9289, 0.6517], ["O", 0.8492, 0.1449, 0.9619], ["Ca", 0.6922, 0.1728, 0.7506], ["Al", 0.4104, 0.2498, 0.7809], ["O", 0.576, 0.8186, 0.8416], ["O", 0.8744, 0.0212, 0.7579], ["Ca", 0.8079, 0.5329, 0.8486], ["Ca", 0.2624, 0.9129, 0.8464], ["Ca", 0.3349, 0.37, 0.9346], ["O", 0.8544, 0.1857, 0.6157], ["Al", 0.012, 0.6872, 0.9522], ["O", 0.4617, 0.2051, 0.6609], ["Al", 0.0111, 0.1882, 0.6288], ["Ca", 0.7276, 0.9813, 0.8863], ["Ca", 0.9782, 0.8846, 0.8938], ["O", 0.6674, 0.0209, 0.7973], ["O", 0.2248, 0.7597, 0.7596], ["O", 0.4011, 0.0258, 0.8918], ["Ca", 0.4092, 0.3566, 0.858], ["O", 0.6685, 0.3137, 0.6152], ["O", 0.7873, 0.8037, 0.7117], ["O", 0.5019, 0.9754, 0.9598], ["O", 0.989, 0.1602, 0.8065], ["O", 0.8601, 0.3502, 0.8434], ["Al", 0.4164, 0.083, 0.6886], ["O", 0.6807, 0.3342, 0.9605], ["O", 0.3483, 0.7939, 0.8126], ["Ca", 0.4298, 0.6847, 0.8773], ["O", 0.4401, 0.3971, 0.7078], ["O", 0.5221, 0.833, 0.9125], ["O", 0.2889, 0.0941, 0.7085], ["Al", 0.2931, 0.2488, 0.7205], ["O", 0.2323, 0.4739, 0.8423], ["O", 0.0566, 0.7313, 0.9181], ["O", 0.5792, 0.1583, 0.7055], ["O", 0.4346, 0.3664, 0.8071], ["O", 0.0577, 0.6481, 0.6547], ["O", 0.005, 0.9965, 0.9655], ["Al", 0.6451, 0.6369, 0.629], ["Al", 0.22, 0.6058, 0.7459], ["Al", 0.0425, 0.6402, 0.888], ["O", 0.8515, 0.3405, 0.7796], ["Ca", 0.9906, 0.3457, 0.9398], ["Al", 0.6025, 0.5221, 0.8052], ["O", 0.8442, 0.89, 0.8601]]}, "definitions": "The barrier for holes is the channel's valence edge less the insulator's, and that for electrons is the insulator's conduction edge less the channel's. By our own rule, the glass's valence edge passes over one filled level for every 20 anions, which in oxides usually puts it 0.2 to 0.7 eV under the highest, and with nitrogen can put it further. Its conduction edge passes over up to as many empty levels that are spread over fewer than ten atoms.", "run_times": ["r²SCAN and HSE06 on the channel's crystal (4 atoms): 11 s on 16 vCPUs (Intel Xeon).", "melt, quench and vibrations of the glass with PET-MAD, 6 runs (117 atoms): 2,950 to 3,845 s each on 4 vCPUs (AMD EPYC).", "r²SCAN relaxation of the glass in the DFT code, 6 runs (117 atoms): 93 to 807 s each on 16 vCPUs (AMD EPYC, Intel Xeon).", "levels of the glass in the DFT code, once with HSE06 and twice with dielectric-dependent PBE0, 6 runs (117 atoms): 237 to 385 s each on 16 vCPUs (AMD EPYC, Intel Xeon).", "melt and quench of the insulator on the channel with PET-MAD, 10 runs (303 atoms): 1,383 to 2,163 s each on 16 vCPUs (AMD EPYC, Intel Xeon).", "r²SCAN relaxation of the stack in the DFT code, 10 runs (393 atoms): 383 to 1,047 s each on 16 vCPUs (AMD EPYC, Intel Xeon)."]}